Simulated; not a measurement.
{"formula": "Rb2Ti6O13", "space_group": "C2/m", "property": "band gap under pressure", "method": {"name": "r²SCAN, from cells of slightly less and more volume with the shape and atoms relaxed, at 0 K", "program": "dft", "known_error": "In our tests of r²SCAN on nine mostly stiff crystals without moments, the gap's dE/d ln V was on average 1.0 eV from the measured one and its dE/dP 7 meV per GPa, though a soft crystal's error per GPa can be many times that."}, "notes": ["The remaining notes are on the crystal's structure and ground state.", "In a wide-gap oxide of Ti, V, Nb, Ta, Mo or W, the gap in r²SCAN is typically 0 to 15% below the measured edge of absorption, by our tests."], "structure": {"cell": {"a": 15.974, "b": 3.812, "c": 9.123, "beta": 100.49}, "sites": [["Rb", "4i", 0.455, 0, 0.2503], ["Ti", "4i", 0.1144, 0, 0.0953], ["Ti", "4i", 0.1742, 0, 0.4376], ["Ti", "4i", 0.234, 0, 0.78], ["O", "2a", 0, 0, 0], ["O", "4i", 0.0824, 0, 0.2896], ["O", "4i", 0.1393, 0, 0.6155], ["O", "4i", 0.1697, 0, 0.9172], ["O", "4i", 0.2383, 0, 0.2383], ["O", "4i", 0.2963, 0, 0.5718], ["O", "4i", 0.3588, 0, 0.89]], "relaxed_in": "r²SCAN", "starting_structure": "a calculated one from the Materials Project"}, "values": {"gap_slope_with_pressure_meV_per_GPa": 20.1, "gap_slope_with_log_volume_eV": -2.5, "least_direct_gap_slope_with_log_volume_eV": -2.34, "hydrostatic_bulk_modulus_GPa": 125}, "ground_state": {"method": "r²SCAN", "program": "dft", "energy_above_hull_meV_per_atom": 0, "band_gap_eV": 3.15, "magnetic_order": "none"}, "notes_on_the_results": {"notes": ["With 2% less and more volume (steps of 0.02 in ln V), and the shape and atoms relaxed, the pressure changes by +2.61 and −2.38 GPa, which is a bulk modulus of 125 GPa. Each 1% of volume changes a by 0.56%, b by 0.17% and c by 0.33%, and the angles too.", "The r²SCAN gap changes by +51 meV when squeezed and by −49 meV when stretched, so dE/d ln V is −2.50 eV and dE/dP is 20.1 meV per GPa.", "The least direct gap changes by +50 meV when squeezed and by −44 meV when stretched, so its dE/d ln V is −2.34 eV and its dE/dP is 18.7 meV per GPa."]}, "run_times": {"this_property": ["r²SCAN relaxation in a fixed cell, 7 runs (21 atoms, 150 k-points): from 13 s (1 step) to 53 s (8 steps) on 16 vCPUs, summing to 2.9 min.", "r²SCAN single point with band energies, 3 runs (21 atoms, 36 k-points, bands at 30 k-points): 5 to 7 s each on 16 vCPUs (AMD EPYC), summing to 18 s.", "Together these used 51 vCPU-minutes."]}}